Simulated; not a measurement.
{"formula": "In2VO5", "space_group": "Pna2_1", "property": "band gap and magnetic moments under pressure", "method": {"name": "r²SCAN+U (U = 1 eV on V), from cells of slightly less and more volume with the shape and atoms relaxed, at 0 K", "program": "dft", "known_error": "In our tests of r²SCAN on nine mostly stiff crystals without moments, the gap's dE/d ln V was on average 1.0 eV from the measured one and its dE/dP 7 meV per GPa, though a soft crystal's error per GPa can be many times that, and those tests say nothing of a magnet's slopes."}, "notes": ["The remaining notes are on the crystal's structure and ground state.", "r²SCAN+U can choose the wrong magnetic order, or give one to a crystal that really has none.", "A U can give moments to a compound with one d electron that really has none, as it does the metal SrVO₃, and VO₂, whose ions really pair.", "With a U, an order of the d orbitals can distort a crystal far more than it really does."], "caution": "Some of these results are doubtful; see the notes after them.", "structure": {"cell": {"a": 7.264, "b": 14.917, "c": 3.458}, "sites": [["In", "4a", 0.1, 0.0836, 0], ["In", "4a", 0.1711, 0.7398, 0.0025], ["V", "4a", 0.1078, 0.423, 0.9766], ["O", "4a", 0.0621, 0.1758, 0.5017], ["O", "4a", 0.0686, 0.4531, 0.4974], ["O", "4a", 0.1269, 0.6499, 0.4985], ["O", "4a", 0.1554, 0.9944, 0.4991], ["O", "4a", 0.2395, 0.3224, 0.0089]], "relaxed_in": "r²SCAN+U (U = 1 eV on V)", "starting_structure": "a measured one from the Crystallography Open Database"}, "values": {"gap_slope_with_pressure_meV_per_GPa": null, "gap_slope_with_log_volume_eV": null, "least_direct_gap_slope_with_log_volume_eV": 0.61, "log_moment_slope_with_log_volume": 0.3, "hydrostatic_bulk_modulus_GPa": 182}, "ground_state": {"method": "r²SCAN+U", "program": "dft", "energy_above_hull_meV_per_atom": 0, "band_gap_eV": 0.78, "magnetic_order": "ferromagnetic", "kind_of_order_is_decided_in_this_method": false}, "notes_on_the_results": {"notes": ["With 2% less and more volume (steps of 0.02 in ln V), and the shape and atoms relaxed, in the same magnetic order, the pressure changes by +3.81 and −3.46 GPa, which is a bulk modulus of 182 GPa. Each 1% of volume changes a by 0.43%, b by 0.38% and c by 0.18%.", "The r²SCAN+U gap changes by −19 meV when squeezed and by −10 meV when stretched. Those make no single slope, as the bottom of the conduction bands moves to another k-point when stretched. The squeezed side alone gives a dE/d ln V of 0.93 eV and the stretched side −0.48, and neither counts as a result.", "The least direct gap changes by −12 meV when squeezed and by +12 meV when stretched, so its dE/d ln V is 0.61 eV and its dE/dP is −3.3 meV per GPa.", "The integral of the spin density's size, which is 0.15 μB per atom, changes by −0.59% when squeezed and by +0.61% when stretched, so d ln m/d ln V is 0.30. The net moment doesn't change.", "A slope of under 1 eV in the volume is within the method's error, so even its sign is unsure.", "The remaining notes are on the crystal's structure and ground state.", "The crystal's relaxation began in space group Pnma with 32 atoms in the primitive cell, and didn't keep that symmetry.", "The magnetic order is undecided, since the lowest states are too close to rank with confidence.", "The gap depends on the order: in r²SCAN+U and on the same k-points, another state, with opposed spins and no net moment, has a gap that is 0.10 eV wider."]}, "run_times": {"this_property": ["r²SCAN+U relaxation in a fixed cell, 6 runs (32 atoms, 108 k-points, spin-polarised): from 2.6 min (1 step) to 13 min (7 steps) on 16 vCPUs, summing to 34 min.", "r²SCAN+U single point with band energies, 3 runs (32 atoms, 108 k-points, spin-polarised): from 85 s (bands at 37 k-points) to 1.7 min (bands at 49 k-points) on 16 vCPUs (AMD EPYC), summing to 4.6 min.", "Together these used 10 vCPU-hours."]}}